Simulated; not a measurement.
{"formula": "BaCu2GeS4", "space_group": "P3_121", "property": "lattice thermal conductivity", "of": {"temperature_K": 600}, "method": {"name": "the phonons' Boltzmann equation with three-phonon, four-phonon and isotope scattering, and wave-like tunnelling between branches, on forces from r²SCAN", "program": "The DFT code, phono3py 4.13 and FourPhonon 1.3, with our own scripts for the force constants", "known_error": "In our tests near 300 K, some in PBEsol, crystals that were too anharmonic for this method or had imaginary modes came out at 0.3 to 4 times the measured value."}, "notes": ["An element's sites are numbered in the order in which the structure lists them.", "Wavevectors q are in the reciprocal axes of the conventional cell.", "The remaining notes are on the crystal's structure and ground state.", "A measured crystal that otherwise matches it is reported with a distortion to a lower symmetry, which the calculated one lacks.", "r²SCAN puts Cu's and Ag's filled d levels too high, so such a compound's gap is typically 0.6 to 1.1 eV too narrow, and can close."], "caution": "Some of these results are doubtful; see the notes after them.", "values": {"conductivity_W_per_m_K": null}, "structure": {"cell": {"a": 6.229, "c": 15.446}, "sites": [["Ba", "3a", 0.4318, 0, "1/3"], ["Cu", "6c", 0.0684, 0.4218, 0.4221], ["Ge", "3b", 0.2886, 0, "5/6"], ["S", "6c", 0.0461, 0.5306, 0.0528], ["S", "6c", 0.0944, 0.7632, 0.498]], "relaxed_in": "r²SCAN", "starting_structure": "a measured one from the Crystallography Open Database"}, "ground_state": {"method": "r²SCAN", "program": "dft", "energy_above_hull_meV_per_atom": 0, "magnetic_order": "none"}, "notes_on_the_results": {"notes": ["The conductivity isn't settled, since in displacements as large as thermal motion's at 600 K the cubic forces are 30.1% of the harmonic ones, and we trust force constants of the lattice at rest only up to 30%. The fitted force constants give no imaginary phonon.", "Its phonons' widths are on average 10.6% of their frequencies, where we trust this perturbation theory only up to 8%. The solution itself came to 0.95 W/(m K), as a mean over directions. That and the figures below may be far off, and count as no values. In our tests, crystals that were too anharmonic mostly came out at 0.4 to 0.9 times their measured conductivities, but CuI at 4 times. The force constants were fitted to the forces in 58 randomly displaced supercells, with Born charges found by perturbation theory with r²SCAN.", "By direction, the solution came to 0.97 W/(m K) in the plane of a and b, and 0.93 along c.", "The heat capacity is 1.87 MJ/(m³ K). In displacements as large as classical thermal motion's, the cubic forces are 30% of the harmonic ones. The strongest bonds set that figure, which says little of a loosely held atom. Over all the modes, most of which carry little heat, the phonons' widths are on average 10.6% of their frequencies. Four-phonon collisions make 14% of the scattering of those that carry the heat.", "Half of the heat is carried by phonons below 33 cm⁻¹, and nine tenths below 56, in a spectrum that reaches 399 and whose widest gap runs from 282 to 343. Half is carried by free paths of over 27 nm, in modes that hold 0.27% of the heat capacity. Half is carried by phonons that are faster than 2.5 km/s, and half by those that live longer than 8.2 ps. These medians follow whichever modes still carry the heat, so more scattering can raise them.", "By frequency, 18% of the heat is carried below 20 cm⁻¹, and from there, in steps of 10 cm⁻¹, the shares are 16, 29, 23, 7 and 3%, with 4% above 70. By branch, counted from the lowest at each wavevector, the first 6 carry 30, 27, 19, 7, 13 and 1%, and the other 66 together 4%.", "These are the 8 modes with the largest shares of the heat on this mesh of 243 wavevectors, each with its number of equivalent wavevectors, its frequency, speed and lifetime, and their joint share: branch 3 at q = (1/9, 0, 0), ×6, 33 cm⁻¹, 4.6 km/s, 13 ps, 12.3%; branch 1 at q = (1/9, 0, 0), ×6, 18 cm⁻¹, 2.7 km/s, 26 ps, 8.4%; branch 2 at q = (1/9, 0, 0), ×6, 19 cm⁻¹, 2.6 km/s, 22 ps, 6.6%; branch 5 at q = (1/9, 0, 1/3), ×6, 47 cm⁻¹, 4.2 km/s, 7.5 ps, 5.8%; branch 5 at q = (0, 1/9, 1/3), ×6, 47 cm⁻¹, 4.2 km/s, 6.7 ps, 5.1%; branch 2 at q = (0, 0, 1/3), ×2, 20 cm⁻¹, 2.6 km/s, 26 ps, 3.5%; branch 1 at q = (0, 1/9, 1/3), ×6, 26 cm⁻¹, 2.5 km/s, 13 ps, 3.5%; branch 2 at q = (1/9, 0, 1/3), ×6, 27 cm⁻¹, 2.5 km/s, 12 ps, 3.4%. The modes nearest Γ also stand for the longer waves that the mesh misses, so their shares, and those of the lowest frequencies, depend on the mesh.", "It would be 13% higher without four-phonon scattering, the same with one isotope of each element, and the same by relaxation times. Tunnelling between modes gives 24% of it, or 0.23 W/(m K), which is left out of the shares of the heat above. Our own correction for the longest sound waves, which phono3py's mesh samples poorly, gives 18% of the conductivity. In grains of 100 nm, whose walls scatter every phonon, it is 0.76 W/(m K), or 80% as much. Of the heat in those grains, tunnelling aside, half is carried below 36 cm⁻¹ and nine tenths below 59, and the lowest three branches carry 72%. Tunnelling isn't calculated again for the mean values without four-phonon scattering, with one isotope of each element and in grains, but is held at 0.23 W/(m K).", "By the fitted force constants, the lowest optical mode at Γ is 48 cm⁻¹, moving the atoms mostly perpendicular to c, with 50% of its kinetic energy on Ba, 26% on Cu and 16% on S; and the lowest mode of the waves that double the cell, at A, is 27 cm⁻¹, moving the atoms mostly perpendicular to c, with 33% of its kinetic energy on Ba, 29% on Cu, 25% on S (13% on S1 and 12% on S2) and 13% on Ge. Under 40 cm⁻¹ the fit can be off by tens of cm⁻¹, and can hide a weak instability.", "At 600 K its phonons are strongly damped. Heat then also shifts their frequencies, which is left out, and can change the value by a third or more.", "A separate calculation of its harmonic spectrum, by frozen waves, found no imaginary mode at its own wavevectors.", "The remaining notes are on the crystal's structure and ground state.", "The crystal's relaxation began in space group P3_1 with 24 atoms in the primitive cell, and ended within 0.03 Å of the higher symmetry of space group P3_121."]}, "run_times": {"this_property": ["Drawing of randomly displaced supercells: 2 s on 4 vCPUs (AMD EPYC).", "r²SCAN single point, 45 runs: from 31 s (72 atoms, 3 k-points) to 3.0 min (120 atoms, 6 k-points) on 4 vCPUs, summing to 46 min.", "r²SCAN single point, 15 runs: from 9 s (72 atoms, 3 k-points) to 94 s (120 atoms, 12 k-points) on 16 vCPUs, summing to 6.5 min.", "r²SCAN single point, 2 runs: 4 s (72 atoms, 16 k-points) and 4 s (120 atoms, 12 k-points) on one H100 GPU.", "r²SCAN DFPT permittivity and Born charges with their ground state (24 atoms, 50 k-points, further k-points of its own for the field's response): 6 s on one H100 GPU.", "phono3py and FourPhonon, phonon Boltzmann transport with three-phonon scattering and randomly sampled four-phonon processes, after a fit of force constants to given forces (24 atoms, 243 three-phonon q-points): 3.5 min on 16 vCPUs (Intel Xeon).", "Together these used 5.7 vCPU-hours and 14 s of an H100."]}}